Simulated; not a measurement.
{"fragment": "CH3CH2CH", "formula": "C3H6", "face": "Rh(211)", "about": "Part of a network of reactions for the thermal atomic layer deposition of Rh on itself. The slab was cut from the crystal at rev-vdW-DF2's lattice (a = 3.811 Å), and is 8.4 Å thick, with its lowest 50% of atoms held. It has (111) terraces three atoms wide, between (100) steps. In rev-vdW-DF2's tests of this slab with Cl, CO and an adatom, a finer k-mesh than the energies' moved an energy of adsorption by up to 0.02 eV (1.3%), a wider cell (where the site was the same) by 0.006 eV (0.4%), and more held layers by 0.03 eV (1.7%), where the percentages are of those energies' mean size. The clean slab has no moment in rev-vdW-DF2, but r²SCAN+rVV10 has a magnetic state that is 2 meV an atom lower, which isn't used.", "method": "Plane-wave PAW DFT. rev-vdW-DF2 made the structures and vibrations, from starts that learned potentials proposed, and r²SCAN+rVV10, optB88-vdW and RPBE are single points on those structures. optB88-vdW is close kin to rev-vdW-DF2, so their agreement shows little, and RPBE has no dispersion, so it binds large fragments too weakly. A star marks what is adsorbed. Each fragment is alone in its cell on a clean face, where a film that grows is crowded and rough. Energies are electronic, with no zero-point energy unless they say so. The slab is Rh72, with its lowest 36 atoms held, in a cell of 1.07 nm² by 25 Å, with a dipole correction. Its k-mesh is 2×2 shifted for structures and 3×3 for energies, which are extrapolated from a Gaussian smearing of 0.2 eV. Each energy had a search for lower electronic states. rev-vdW-DF2's also tested for a magnet, and the other methods have spin only where it found one. Free molecules and solids were relaxed in rev-vdW-DF2 too, in cells and meshes of their own, and each method has one cutoff for them and the slab. Atoms count as bonded within 1.22 times the sum of their covalent radii plus 0.1 Å, and hollows of different stacking aren't told apart. Wavenumbers are with the slab held still, so by the reduced mass the stretch of a bond to one of its atoms is too low, by up to about half where that atom is much the lighter.", "search": "The learned potential PET-MAD relaxed 112 starts, which were made by docking it at random sites. It then tried 64 changes to the lowest. Another learned potential relaxed 144 more starts. DFT relaxed 5 of the proposed structures.", "known_errors": ["Against 9 binding energies of H, O and small molecules on Ru, Rh and Ir, derived from measurements, the mean absolute error was 0.33 eV (29% of the mean size) in rev-vdW-DF2, 0.49 (43%) in r²SCAN+rVV10, 0.33 (29%) in optB88-vdW and 0.29 (25%) in RPBE. In rev-vdW-DF2, all of them were too strong. RPBE's error is mostly that of NH₃ and two alkanes, which it binds too weakly or not at all. In rev-vdW-DF2, 7 differences between them of over 0.2 eV (0.61 on average) were 25% off, and 100% had the right sign. So rev-vdW-DF2 missed our pass mark (0.2 eV and 25%, with differences under 50% off and 85% right in sign). Trends between faces are barely tested. No measured case had a halogen, a precursor or a large ligand, or was on Mo or a compound.", "A random 75 early fragments were searched again, about three times as hard and from another seed. In rev-vdW-DF2 that found a state over 0.1 eV lower (3% of a mean formation energy) in 6 of them, by at most 0.8 eV. The larger ones among them had had about 50 to 65 starts on PET-MAD, where later ones have 112."], "first_starts_that_became_something_else_on_PET-MAD": {"CH3CH2C* + H*": 3, "CH3CCH* + 2 H*": 1}, "formation_energy_eV": {"reaction": "3 CH4(g) → CH3CH2CH* + 3 H2(g)", "rev-vdW-DF2": 1.47, "r²SCAN+rVV10": 1.59, "optB88-vdW": 1.44, "RPBE": 2.46, "range": "1.02 eV, 59% of their mean size (0.15 eV without RPBE)", "signs": "agree"}, "in_rev-vdW-DF2": {"bonded": "C to 2 Rh", "bonds_to_the_slab_Å": {"C1–Rh(s)": [2.03, 2.03]}, "own_bonds_Å": {"C1–H2": 1.11, "C1–C3": 1.51, "C3–H4": 1.11, "C3–H5": 1.11, "C3–C6": 1.54, "C6–H7": 1.1, "C6–H8": 1.1, "C6–H9": 1.1}, "bader_charge_e": -0.15, "bader_charges_e": {"C1": -0.25, "H2": 0.03, "C3": 0.05, "H4": 0.01, "H5": 0.0, "C6": 0.02, "H7": -0.01, "H8": -0.0, "H9": -0.0}, "work_function_eV": {"clean": 5.15, "with_it": 4.85}, "d_band_centre_of_the_bonded_atoms_when_clean_eV": -1.6, "largest_move_of_a_slab_atom_Å": 0.09, "wavenumbers_cm-1": "41 72 91 192 224 267 398 507 650 751 882 955 1004 1049 1156 1225 1268 1345 1391 1433 1440 2851 2862 2905 2925 2995 3006", "poses_and_their_eV_above_it_on_the_structures_mesh": [["C to 2 Rh", 0.0], ["C to 2 Rh", 0.03], ["C to 2 Rh", 0.05], ["C to 3 Rh; H to 1 Rh", 0.16]], "structure_Å": "C1 0.00 0.00 1.53; H2 -0.48 -0.66 2.28; C3 0.86 1.07 2.14; H4 0.25 1.63 2.87; H5 1.19 1.80 1.38; C6 2.10 0.49 2.85; H7 1.82 -0.25 3.61; H8 2.67 1.30 3.34; H9 2.76 0.00 2.12; Rh(s) -1.35 0.43 0.08; Rh(s) 0.68 -1.23 0.06"}, "run_times": ["a search for a fragment's poses with the learned potential PET-MAD (81 atoms): 365 s on 16 vCPUs (AMD EPYC).", "relaxations with a learned potential, and not DFT (81 atoms): 23 s on one shared H100.", "rev-vdW-DF2 relaxation of a slab, 6 runs (72 to 81 atoms): 34 to 516 s each on 16 vCPUs (AMD EPYC, Intel Xeon).", "rev-vdW-DF2 single point on a slab, with a search for lower electronic states, 3 runs (72 to 81 atoms): 25 to 363 s each on 16 vCPUs (AMD EPYC).", "r²SCAN+rVV10 single point on a slab, with a search for lower electronic states, 2 runs (72 to 81 atoms): 122 to 191 s each on 16 vCPUs (AMD EPYC).", "optB88-vdW single point on a slab, with a search for lower electronic states, 2 runs (72 to 81 atoms): 38 to 65 s each on 16 vCPUs (AMD EPYC).", "RPBE single point on a slab, with a search for lower electronic states, 2 runs (72 to 81 atoms): 29 to 80 s each on 16 vCPUs (AMD EPYC, Intel Xeon).", "rev-vdW-DF2 force constants of an adsorbate by finite differences in the DFT code, 2 runs (81 atoms): 443 to 781 s each on 16 vCPUs (AMD EPYC)."]}